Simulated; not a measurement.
{"formula": "Pb2HgO2Cl2", "space_group": "C2/m", "property": "large polarons", "method": {"name": "r²SCAN+rVV10, by Fröhlich's model and Feynman's solution of it, from the band masses, the Born charges and the vibrations at Γ, with the response to a field in r²SCAN", "program": "dft", "known_error": "In our tests on six simple semiconductors and halides, the electrons' coupling lay within 20% of the value that follows from measurements in five (listed by Devreese, arXiv:cond-mat/0004497) and was half of it in CuCl (whose measured phonon we took from memory), and holes, edges of d or f bands and compounds of Pb, Bi or Po weren't tested."}, "notes": ["Spin–orbit coupling is left out. Where an edge is made of the levels of Pb or Hg, other than s levels, it can change that carrier's mass severalfold, and the other values change with the mass.", "Masses are in electron masses, at the polar phonons' energy from each band edge, and α is the Fröhlich coupling. The model leaves out short-range forces, which can trap a carrier whatever its α.", "Here k is in the reciprocal vectors of the cell that is given.", "The remaining notes are on the crystal's structure and ground state.", "The gap in r²SCAN+rVV10 is typically 20 to 30% too narrow, by our tests.", "With spin–orbit coupling a gap in r²SCAN+rVV10 is usually too narrow, so it needn't be nearer the real one than the gap without."], "structure": {"cell": {"a": 11.723, "b": 3.907, "c": 7.841, "beta": 123.06}, "sites": [["Pb", "4i", 0.18, 0, 0.753], ["Hg", "2a", 0, 0, 0], ["O", "4i", 0.1933, 0, 0.0653], ["Cl", "4i", 0.4314, 0, 0.662]], "relaxed_in": "r²SCAN+rVV10", "starting_structure": "a calculated one from the Materials Project"}, "values": {"electron_frohlich_coupling": 2.81, "electron_polaron_binding_meV": 76, "electron_polaron_mass_m_e": 0.91, "hole_frohlich_coupling": 3.88, "hole_polaron_binding_meV": 107, "hole_polaron_mass_m_e": 2.4, "mean_longitudinal_polar_phonon_meV": 26}, "ground_state": {"method": "r²SCAN+rVV10", "program": "dft", "energy_above_hull_meV_per_atom": 0, "magnetic_order": "none"}, "notes_on_the_results": {"notes": ["ε∞ is 4.96 and ε₀ is 28.0, and 1/ε∞ − 1/ε₀, as a mean over directions, is 0.164. The longitudinal polar modes that screen most lie between 11 and 53 meV. One mean stands for them only roughly.", "Electrons, at the zone-boundary point k = (1, 0, −0.5): the conductivity mass is 0.48, and α uses ⟨√m⟩² = 0.51. Summed over the polar modes, α is 2.81, and with a mean phonon of 26 meV the length √(ħ/2mω) is 16.8 Å. The polaron is bound by 76.5 meV, and its mass is 0.91. Another valley at a point near k = (0, 0.33, 0), 0.07 eV further from the gap, is left out.", "Holes, at the zone-boundary point k = (1, 0, 0): the conductivity mass is 0.97, and α uses ⟨√m⟩² = 0.97. Summed over the polar modes, α is 3.88, and with a mean phonon of 26 meV the length √(ħ/2mω) is 12.2 Å. The polaron is bound by 107 meV, and its mass is 2.4. Another valley at the zone-boundary point k = (1, 0, −0.5), 0.12 eV further from the gap, is left out."]}, "run_times": {"this_property": ["r²SCAN+rVV10 finite-difference Γ-point phonons with their ground state (7 atoms, 108 k-points): 31 s on 16 vCPUs (AMD EPYC).", "r²SCAN DFPT permittivity and Born charges with their ground state (7 atoms, 108 k-points, further k-points of its own for the field's response): 12 s on 16 vCPUs (AMD EPYC).", "r²SCAN+rVV10 single point with band energies, 8 runs (7 atoms, 60 k-points): from 7 s (bands at 10 k-points) to 16 s (bands at 105 k-points) on 4 vCPUs (AMD EPYC), summing to 76 s.", "Together these used 17 vCPU-minutes."]}}